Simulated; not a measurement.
{"formula": "SrNiF6", "space_group": "R-3", "property": "relaxed structure and formation energy", "method": {"name": "r²SCAN+U (U = 2.4 eV on Ni)", "program": "dft", "known_error": "On oxides and halides with a U in our tests, it missed measured formation enthalpies by 0.03 eV per atom and volumes by 1% on average. Its competing phases and elements may have used any of our builds. Put on one zero, their energies agreed within 0.13 meV per atom in nine of ten, but about one magnetic run in fifty ended in another state."}, "notes": ["The hull is built from a list of measured and predicted phases of these elements, in the same method. Most of those were relaxed by a learned potential and then loosely by DFT, which in a few left the potential's cell as it was.", "The energies of the metals with a U, and of O₂, F₂ and Cl₂, each have a shift that is fitted to measured formation enthalpies.", "In our tests on fluorides of Cr and Co, the method favoured the metal's higher valence by about 0.2 eV per metal atom, which bears on the energy above the hull.", "The formation energy is relative to fcc Sr (ferromagnetic in r²SCAN, unlike the real metal; the moments lower that metal by about 8 meV per Sr atom), Ni's fitted energy and F₂'s fitted energy.", "In a compound of low-spin Fe, Co or Ni without moments, the gap in r²SCAN+U can be too wide as well as too narrow."], "caution": "Some of these results are doubtful; see the notes after them.", "values": {"formation_energy_eV_per_atom": -2.62, "energy_above_hull_meV_per_atom": 35, "band_gap_eV": 2.78, "gap_is_direct": false, "least_direct_gap_eV": 2.81, "density_g_per_cm3": 4.03, "volume_Å3_per_atom": 13.41, "magnetic_order": "none", "dimensions_of_bonding": 3, "is_polar": false, "nearest_neighbours_Å": {"Ni–F": 1.77, "Sr–F": 2.48}, "neighbours": {"Sr": "6 F at 2.48 Å [SrF₆ octahedron, angles 87 to 93°; 6 more F at 3.31 Å]", "Ni": "6 F at 1.77 Å [NiF₆ octahedron]", "F": "1 Ni at 1.77 Å and 1 Sr at 2.48 Å"}, "shortest_distances_of_other_pairs_Å": {"Sr–Ni": 3.79}, "lowest_mixture_of_other_formulas": [{"formula": "SrNiF5", "space_group": "P2_12_12_1", "share_of_atoms": 0.875, "formation_energy_eV_per_atom": -2.927, "structure_is_by_analogy": true}, {"formula": "F2", "share_of_atoms": 0.125}], "energy_above_that_mixture_meV_per_atom": -59}, "measured": ["Measured on SrNiF6 (R-3m): volume 12.02 Å³/atom (diffraction)."], "structure": {"cell": {"a": 5.109, "c": 14.239}, "sites": [["Sr", "3a", 0, 0, 0], ["Ni", "3b", 0, 0, 0.5], ["F", "18f", -0.0615, 0.2464, 0.5724]], "relaxed_in": "r²SCAN+U (U = 2.4 eV on Ni)", "before_relaxation": {"source": "a guess, made by putting other elements into a structure that a learned potential had relaxed, and scaling its cell", "space_group": "R-3", "cell": {"a": 5.452, "c": 14.214}, "sites": [["Sr", "3a", 0, 0, 0], ["Ni", "3b", 0, 0, 0.5], ["F", "18f", 0.0375, 0.2802, 0.5717]]}}, "notes_on_the_results": {"notes": ["DFT reaches this structure both by itself and after a learned potential has taken the relaxation's first steps. No distortion of lower symmetry was looked for, except any that an order of spins or orbitals brings, so the crystal may be unstable against one.", "The crystal's relaxation moved far from the starting structure.", "Through its 6 F, Sr shares corners with 6 Ni. Through its 6 F, Ni shares corners with 6 Sr.", "The crystal lies 35 meV per atom above another structure of this formula, a measured one (COD 1541846) in space group R-3m. That structure has a formation energy of −2.655 eV per atom and 12.1 Å³ per atom, and is listed with 8 atoms in its primitive cell. On its own mesh of k-points, that structure's gap is 2.3 eV in r²SCAN+U.", "The relaxed crystal is itself among the listed phases, one built by analogy with a form of CaNiF₆.", "No moments survive from a start with parallel spins.", "Occupations of the d shells' natural orbitals, out of 1 for each spin, with U = 2.4 eV on Ni: Ni, 1.00 × 3, 0.46 × 2 in both spins.", "The band gap is indirect, from the zone-boundary point k = (0.5, 0, 0.5) to the zone-boundary point k = (0, 0.5, 1). The least direct gap lies at the zone-boundary point k = (0, 0.5, 1). Here k is in the reciprocal axes of the conventional cell."]}, "run_times": {"relaxation_and_ground_state": ["The learned potential PET-OMat, first guess at the structure, which DFT may not use (8 atoms): 15 s on 4 vCPUs (AMD EPYC).", "r²SCAN+U single point, 3 runs (8 atoms, 98 k-points, spin-polarised): 24 to 28 s each on 4 vCPUs (Intel Xeon), summing to 77 s.", "r²SCAN+U relaxation, 3 runs (8 atoms): from 10 s (4×4×4 k-mesh, 2 steps) to 13 s (4×4×4 k-mesh, 8 steps) on 4 vCPUs (Intel Xeon), summing to 36 s.", "r²SCAN+U single point (8 atoms, 432 k-points): 17 s on 4 vCPUs (Intel Xeon).", "r²SCAN+U single point with band energies, 2 runs (8 atoms, 432 k-points): 12 s (bands at 29 k-points) and 26 s (bands at 91 k-points) on 4 vCPUs (Intel Xeon).", "Together these used 12 vCPU-minutes."]}}